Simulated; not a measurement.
{"reaction": "TiHCl3 → TiHCl2 + Cl", "what": "Loss of Cl from trichlorohydridotitanium as a radical, in the gas", "about": "Each species is calculated as one uncharged molecule in vacuum, in its lowest form found, whatever its form in a real solid, liquid or vapour. Molecules are chosen to fill series, and some have never been made.", "series": ["Loss of Cl from MHCl3 as a radical, in the gas", "Loss of X from TiHX3 as a radical, in the gas", "Loss of Cl from TiCl3Z as a radical, in the gas"], "method": {"program": "The DFT code, in Gaussian basis sets, with all electrons and scalar relativity (X2C).", "structures": "Shapes, conformers and spins were searched with the learned potential OrbMol-v2. The lowest few of each spin were then relaxed in PBE0-D3(BJ), which also gave the harmonic vibrations. That used x2c-TZVPPall on C and H, and the energies' basis on other atoms.", "energies": "Single points on those structures, each with a search for lower electronic states, in x2c-TZVPPall (quadruple zeta from K on) with added diffuse functions, and with no counterpoise correction. Open shells are unrestricted, and so is a singlet where that lowers it. Each species has the spin that is lowest in ωB97M-V, which is the main method. ωB97M(2) is a double hybrid. Its second-order term can fail badly for a partly filled d shell, above all in the first row.", "CCSD(T)": "On restricted Hartree–Fock orbitals, in x2c-TZVPPall, plus MP2's change on going to x2c-QZVPPall with added diffuse functions. Hf to Hg instead have cc-pwCVTZ-PP and cc-pwCVQZ-PP, with core potentials. The valence is correlated, with any shells just under it, and the rest is frozen. It isn't extrapolated to a complete basis.", "thermal_terms": "An ideal gas at 1 bar, of rigid rotors with PBE0-D3(BJ)'s unscaled harmonic vibrations. The entropy of modes under about 100 cm⁻¹ is damped by Grimme's formula. Only one conformer counts, so entropies and free energies of floppy molecules are rough. All the methods share these terms, and the spin–orbit shift.", "charges_and_bond_orders": "Intrinsic charges and spin populations come from the DFT code's own form of intrinsic atomic orbitals, and bond orders are Wiberg–Mayer indices in similar orbitals.", "spin_orbit_coupling": "Only degenerate radicals' first-order lowering is counted, from their PBE0 orbitals, or for a free atom from the DFT code's built-in PBE atom."}, "check_against_measurements": "On 30 measured transition metals' bond enthalpies (nearly all to F, Cl or methyl, and none of them to Zr or Hf), ωB97M-V is off by a mean of 18 kJ/mol (4.8%), and passes the marks that were set beforehand. Its changes between like molecules are 23% off, and 47 of the 49 clear ones have the right sign. The other methods' mean errors are PBE0-D3(BJ) 3.7%, r²SCAN-D4 6.2%, ωB97M(2) 5.3%, CCSD(T) 3.8% on 25. CCSD(T)'s leaves out 1 case with a free Cu atom or opposed spins, withheld by a rule made after this check showed that such values can be far off.", "check_of_the_search": "Of 139 random reactions that were searched again, with 2.5 times the effort and other random starts, 0 of 263 species and 2 of 32 saddles came out over 4 kJ/mol lower. The largest fall in a barrier was 41 kJ/mol (13%). The reaction enthalpies moved by a mean of 0.1 kJ/mol (0.04%). That leaves out 1 whose repeat hadn't ended.", "products_less_reactants": {"enthalpy_at_298_K_kJ_per_mol": {"ωB97M-V": 389.7, "PBE0-D3(BJ)": 402.4, "r²SCAN-D4": 435.0, "ωB97M(2)": 409.7, "CCSD(T)": 409.9}, "agreement": "The 5 values agree on its sign. They span 45 kJ/mol, or 12% of ωB97M-V's.", "its_parts_kJ_per_mol": {"ωB97M-V electronic energy": 397.8, "spin–orbit shift": -3.7, "PBE0-D3(BJ) zero-point energy": -8.0, "heating to 298 K": 3.6}, "PBE0-D3(BJ)_entropy_at_298_K_J_per_mol_K": 145, "ωB97M-V_Gibbs_energy_at_1_bar_kJ_per_mol": {"298 K": 346, "500 K": 317, "700 K": 288}, "D3(BJ)_dispersion's_part_of_PBE0's_value_kJ_per_mol": 7.1}, "the_broken_bond_in_PBE0-D3(BJ)": {"ligand": "Cl", "distances_Å": {"Ti–Cl": 2.163}, "bond_order": 1.07, "relaxed_force_constant_N_per_m": 265, "ligand's_intrinsic_charge_e": -0.32, "ligand's_Bader_charge_e": -0.54, "electronic_energy_to_part_the_unrelaxed_fragments_kJ_per_mol": 432, "their_relaxation_afterwards_kJ_per_mol": {"the rest": -21, "the ligand": 0}}, "ceilings_on_the_rate": {"method": "A rough ceiling, as no path was searched: the equilibrium constant, times the rate at which the two products would rejoin if every collision of hard spheres 5 Å across did so, and at most kT/h. A barrier to rejoining, a change of spin or the need to line up makes the real rate lower, perhaps by powers of ten. It's the forward rate alone, in the high-pressure limit, so a small molecule at a reactor's pressure can be far slower, and a surface far faster. The rates aren't checked against measurements, and an error of 10 kJ/mol changes one 8-fold at 300 °C. The methods share their entropies, whose error can be tenfold too, and isn't in the spread.", "200 °C": {"log10_of_the_rate_per_s": {"ωB97M-V": -25.6, "PBE0-D3(BJ)": -27.0, "r²SCAN-D4": -30.6, "ωB97M(2)": -27.8, "CCSD(T)": -27.8}, "spread_across_methods_in_powers_of_ten": 5.0, "in_ωB97M-V": {"set_by": "the products' parting", "ΔH_kJ_per_mol": 390, "log10_of_the_prefactor_of_exp(−ΔH/RT)_per_s": 17.5}}, "300 °C": {"log10_of_the_rate_per_s": {"ωB97M-V": -18.1, "PBE0-D3(BJ)": -19.3, "r²SCAN-D4": -22.2, "ωB97M(2)": -19.9, "CCSD(T)": -19.9}, "spread_across_methods_in_powers_of_ten": 4.1, "in_ωB97M-V": {"set_by": "the products' parting", "ΔH_kJ_per_mol": 390, "log10_of_the_prefactor_of_exp(−ΔH/RT)_per_s": 17.5}}, "400 °C": {"log10_of_the_rate_per_s": {"ωB97M-V": -12.9, "PBE0-D3(BJ)": -13.8, "r²SCAN-D4": -16.4, "ωB97M(2)": -14.4, "CCSD(T)": -14.4}, "spread_across_methods_in_powers_of_ten": 3.5, "in_ωB97M-V": {"set_by": "the products' parting", "ΔH_kJ_per_mol": 390, "log10_of_the_prefactor_of_exp(−ΔH/RT)_per_s": 17.4}}}, "species": [{"species": "TiHCl3", "name": "trichlorohydridotitanium", "formula": "HCl3Ti", "spin": "singlet", "starts_relaxed": {"by the learned potential": 16, "by DFT, until clearly higher": 3}, "in_PBE0-D3(BJ)": {"bonds_to_the_centre": [{"ligand": "H", "count": 1, "distances_Å": {"Ti–H": 1.659}, "bond_order": 0.88, "relaxed_force_constant_N_per_m": 193, "ligand's_intrinsic_charge_e": -0.21}, {"ligand": "Cl", "count": 3, "distances_Å": {"Ti–Cl": 2.163}, "bond_order": 1.07, "relaxed_force_constant_N_per_m": 265, "ligand's_intrinsic_charge_e": -0.32}], "angles_degrees": {"Cl–Ti–Cl": [115, 116], "Cl–Ti–H": [103]}, "centre's_charge_e": {"intrinsic": 1.16, "Bader": 1.99}, "dipole_moment_D": 0.17, "highest_filled_level_eV": -9.65, "orbital_gap_eV": 6.21, "zero_point_energy_kJ_per_mol": 27.7, "entropy_at_298_K_J_per_mol_K": 336, "strongest_harmonic_infrared_bands_[cm⁻¹,km/mol]": [[114, 4], [404, 9], [452, 59], [573, 292], [1842, 123]], "atoms_Å": "Ti 0.000 0.000 0.000; H 0.394 -1.609 0.091; Cl 0.156 0.405 -2.119; Cl 1.512 0.925 1.239; Cl -2.007 0.037 0.805"}}, {"species": "TiHCl2", "name": "dichlorohydridotitanium", "formula": "HCl2Ti", "spin": "doublet", "⟨S²⟩_in_ωB97M-V": 0.754, "starts_relaxed": {"by the learned potential": 16, "by DFT, until clearly higher": 5}, "in_PBE0-D3(BJ)": {"bonds_to_the_centre": [{"ligand": "H", "count": 1, "distances_Å": {"Ti–H": 1.716}, "bond_order": 0.82, "relaxed_force_constant_N_per_m": 171, "ligand's_intrinsic_charge_e": -0.34}, {"ligand": "Cl", "count": 2, "distances_Å": {"Ti–Cl": 2.196}, "bond_order": 0.96, "relaxed_force_constant_N_per_m": 240, "ligand's_intrinsic_charge_e": -0.42}], "angles_degrees": {"Cl–Ti–Cl": [128], "Cl–Ti–H": [116]}, "centre's_charge_e": {"intrinsic": 1.17, "Bader": 1.75}, "centre's_intrinsic_spin_population": 1.1, "dipole_moment_D": 0.2, "highest_filled_level_eV": -7.4, "orbital_gap_eV": 4.25, "zero_point_energy_kJ_per_mol": 19.7, "entropy_at_298_K_J_per_mol_K": 316, "strongest_harmonic_infrared_bands_[cm⁻¹,km/mol]": [[403, 26], [418, 15], [578, 229], [1728, 288]], "atoms_Å": "Ti 0.000 0.000 0.000; H -0.376 0.709 -1.517; Cl -1.623 -0.006 1.480; Cl 2.043 -0.778 0.210"}}, {"species": "Cl", "name": "chlorine atom", "formula": "Cl", "smiles": "[Cl]", "spin": "doublet", "⟨S²⟩_in_ωB97M-V": 0.752}], "run_times": ["search over shapes, conformers and spins, with the learned potential OrbMol-v2, 2 runs (4 to 5 atoms): 14 to 27 s each on 4 vCPUs (AMD EPYC).", "PBE0-D3(BJ) relaxations and vibrations, in the DFT code, 3 runs (1 to 5 atoms): 5 to 374 s each on 4 vCPUs (AMD EPYC, Intel Xeon).", "single points in four functionals, with PBE0's charges and bond orders, in the DFT code, 3 runs (1 to 5 atoms): 7 to 86 s each on 4 vCPUs (AMD EPYC, Intel Xeon).", "CCSD(T) in a triple-zeta basis, and MP2 in a quadruple-zeta one, in the DFT code, 2 runs (4 to 5 atoms): 16 to 78 s each on 8 vCPUs (AMD EPYC).", "CCSD(T) in a triple-zeta basis, and MP2 in a quadruple-zeta one, in the DFT code (1 atoms): 4 s on 4 vCPUs (AMD EPYC).", "PBE0-D3(BJ) single points of the two unrelaxed fragments, in the DFT code (4 atoms): 15 s on 4 vCPUs (AMD EPYC)."]}